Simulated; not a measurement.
{"formula": "Li3NbO4", "space_group": "P2/c", "property": "Seebeck coefficient against doping and temperature", "of": {"carriers": "electrons"}, "method": {"name": "Boltzmann equation at a constant relaxation time, on HSE06's bands with spin–orbit coupling, as our own script fitted them to its levels and r²SCAN's", "program": "The DFT code and BoltzTraP2 26.3.1", "known_error": "In our only tests with gaps over 1 eV in r²SCAN, on three oxides and TiCoSb, whose gaps reach 2.2 eV, it fell short of all 14 measured coefficients, typically by a third."}, "notes": ["BoltzTraP2 interpolated the bands from 261 k-points that symmetry leaves distinct, and misses further points near the edges by about 2 meV.", "Each mass is that of one parabolic band with as many electrons and the same conductivity or Seebeck coefficient.", "The values without an axis are for grains of all orientations side by side. In so low a symmetry the axes are the conductivity's principal ones, which are found anew at each doping and temperature.", "While one sign of carrier conducts, the coefficient depends on how the relaxation time changes with energy, and not on its length. The second set of values has scattering in proportion to the density of states, which in doped crystals missed measurements by more, nearly always falling short, and sometimes had the wrong sign.", "Doping only moves the Fermi level in the static crystal's bands, which is crude at 10²¹ per cm³. Phonon drag and polarons are left out, and whether the crystal can be so doped or so heated isn't calculated.", "The remaining notes are on the crystal's structure and ground state.", "In a wide-gap oxide of Ti, V, Nb, Ta, Mo or W, the gap in r²SCAN is typically 0 to 15% below the measured edge of absorption, by our tests."], "caution": "Some of these results are doubtful; see the notes after them.", "values": {"net_doping_per_cm3": [1e+18, 1e+19, 1e+20, 1e+21], "seebeck_coefficient_microvolt_per_K": {"300 K": [-599, -403, -225, -108], "600 K": [-737, -539, -345, -170], "900 K": [-796, -598, -400, -210]}, "seebeck_coefficient_with_scattering_by_density_of_states_microvolt_per_K": {"300 K": [-504, -308, -124, -22], "600 K": [-623, -426, -232, -71], "900 K": [-699, -500, -304, -122]}, "seebeck_coefficient_by_axis_microvolt_per_K": {"best conducting": {"300 K": [-597, -400, -222, -106], "600 K": [-734, -536, -342, -168], "900 K": [-793, -594, -397, -207]}, "second": {"300 K": [-585, -388, -208, -124], "600 K": [-718, -520, -326, -186], "900 K": [-814, -615, -418, -224]}, "third": {"300 K": [-628, -432, -256, -95], "600 K": [-763, -564, -369, -154], "900 K": [-781, -583, -386, -198]}}, "conductivity_over_relaxation_time_1e18_per_ohm_m_s": {"300 K": [0.016, 0.16, 1.5, 12], "600 K": [0.011, 0.11, 1.1, 9.3], "900 K": [0.0078, 0.078, 0.77, 6.9]}, "conductivity_over_relaxation_time_by_axis_1e18_per_ohm_m_s": {"best conducting": {"300 K": [0.022, 0.22, 2.1, 16], "600 K": [0.015, 0.15, 1.5, 12], "900 K": [0.01, 0.1, 1.0, 9.2]}, "second": {"300 K": [0.015, 0.15, 1.4, 10], "600 K": [0.0094, 0.094, 0.91, 8.3], "900 K": [0.0069, 0.069, 0.69, 6.4]}, "third": {"300 K": [0.0099, 0.099, 1.0, 9.5], "600 K": [0.0089, 0.089, 0.89, 7.1], "900 K": [0.0061, 0.061, 0.6, 5.1]}}, "fermi_level_above_the_conduction_band_bottom_eV": {"300 K": [-0.11, -0.05, 0.02, 0.12], "600 K": [-0.3, -0.18, -0.06, 0.08], "900 K": [-0.53, -0.35, -0.17, 0.02]}, "conductivity_mass_in_electron_masses": {"300 K": [1.8, 1.8, 1.9, 2.4], "600 K": [2.5, 2.5, 2.6, 3.0], "900 K": [3.6, 3.6, 3.7, 4.1]}, "seebeck_mass_in_electron_masses": {"300 K": [2.3, 2.3, 2.6, 4.0], "600 K": [3.3, 3.3, 3.4, 3.7], "900 K": [3.5, 3.5, 3.5, 3.5]}, "highest_power_factor_over_relaxation_time_1e10_W_per_m_K2_s": {"300 K": 14, "600 K": 27, "900 K": 30}, "doping_at_that_power_factor_per_cm3": {"300 K": 9e+20, "600 K": 1e+21, "900 K": 1e+21}, "seebeck_coefficient_at_that_power_factor_microvolt_per_K": {"300 K": -112, "600 K": -170, "900 K": -210}, "gap_of_these_bands_eV": 5.48}, "structure": {"cell": {"a": 5.11, "b": 6.009, "c": 5.109, "beta": 108.78}, "sites": [["Li", "2e", 0, 0.0884, 0.25], ["Li", "2e", 0, 0.6283, 0.25], ["Li", "2f", 0.5, 0.8713, 0.25], ["Nb", "2f", 0.5, 0.3416, 0.25], ["O", "4g", 0.257, 0.136, 0.0172], ["O", "4g", 0.2749, 0.3901, 0.4976]], "relaxed_in": "r²SCAN", "starting_structure": "a calculated one from the Open Quantum Materials Database"}, "ground_state": {"method": "r²SCAN", "program": "dft", "energy_above_hull_meV_per_atom": 6, "magnetic_order": "none"}, "notes_on_the_results": {"notes": ["The bands are r²SCAN's, corrected by a fit to HSE06's own levels at 46 k-points. Near the edges the fit misses a point that is left out of it by about 3 meV, on average.", "The bands have a gap of 5.48 eV, against a gap of 4.41 eV in r²SCAN with spin–orbit coupling.", "Within 0.3 eV of their bottom, the conduction bands have minima at Γ (one valley), at a point near k = (0.4, 0, −0.51) (2 valleys, 0.09 eV higher) and at the zone-boundary point k = (0.5, 0.5, 0) (one valley, 0.26 eV higher). Here k is in the reciprocal axes of the conventional cell. Valleys with a barrier of under 15 meV between them count as one.", "The highest power factor is sought among the dopings of 10¹⁷ to 10²¹ per cm³ that give the coefficient the carriers' own sign, and leave the Fermi level within 0.5 eV of the gap. At 600 and 900 K it is still rising at one of those limits.", "The remaining notes are on the crystal's structure and ground state.", "The crystal lies 6 meV per atom above another structure of this formula, a measured one (COD 2009724) in space group I-43m."]}, "run_times": {"this_property": ["r²SCAN+SOC single point with band energies, 5 runs (16 atoms, 60 k-points): from 8 s (bands at 7 k-points) to 37 s (bands at 101 k-points) on 16 vCPUs, summing to 84 s.", "Gaussian-process model of a hybrid's correction to the bands, 3 runs: 2 s each on 4 vCPUs (AMD EPYC), summing to 6 s.", "HSE06+SOC single point with band energies, 2 runs (16 atoms, 36 k-points, light settings): 45 s (bands at 14 k-points) and 48 s (bands at 18 k-points) on 16 vCPUs (AMD EPYC).", "BoltzTraP2, band interpolation and Boltzmann transport (16 atoms, 16 bands, 261 irreducible k-points): 6 s on 4 vCPUs (AMD EPYC).", "BoltzTraP2, band interpolation and search for valleys (16 atoms, 16 bands, 261 irreducible k-points): 3 s on 4 vCPUs (AMD EPYC).", "Together these used 48 vCPU-minutes."]}}